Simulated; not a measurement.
{"step": "hfac* → CHC(CF3)O* + CF3CO*", "abbreviations": {"hfac": "hexafluoroacetylacetonate, C5HO2F6"}, "face": "Rh(211)", "about": "Part of a network of reactions for the thermal atomic layer deposition of Rh on itself. The slab was cut from the crystal at rev-vdW-DF2's lattice (a = 3.811 Å), and is 8.4 Å thick, with its lowest 50% of atoms held. It has (111) terraces three atoms wide, between (100) steps. In rev-vdW-DF2's tests of this slab with Cl, CO and an adatom, a finer k-mesh than the energies' moved an energy of adsorption by up to 0.02 eV (1.3%), a wider cell (where the site was the same) by 0.006 eV (0.4%), and more held layers by 0.03 eV (1.7%), where the percentages are of those energies' mean size. The clean slab has no moment in rev-vdW-DF2, but r²SCAN+rVV10 has a magnetic state that is 2 meV an atom lower, which isn't used.", "method": "Plane-wave PAW DFT in our DFT code. rev-vdW-DF2 made the structures and vibrations, from starts that learned potentials proposed, and r²SCAN+rVV10, optB88-vdW and RPBE are single points on those structures. optB88-vdW is close kin to rev-vdW-DF2, so their agreement shows little, and RPBE has no dispersion, so it binds large fragments too weakly. A star marks what is adsorbed. Each fragment is alone in its cell on a clean face, where a film that grows is crowded and rough. Energies are electronic, with no zero-point energy unless they say so. The slab is Rh120, with its lowest 60 atoms held, in a cell of 1.78 nm² by 27.5 Å, with a dipole correction. Its k-mesh is 2×2 shifted for structures and 2×2 shifted for energies, which are extrapolated from a Gaussian smearing of 0.2 eV. Each energy had a search for lower electronic states. rev-vdW-DF2's also tested for a magnet, and the other methods have spin only where it found one. Wavenumbers are with the slab held still, so by the reduced mass the stretch of a bond to one of its atoms is too low, by up to about half where that atom is much the lighter. Reactants and products are each at their lowest found, and apart, from runs that aren't among those timed here. Atoms count as bonded within 1.22 times the sum of their covalent radii plus 0.1 Å, and hollows of different stacking aren't told apart.", "search": "The learned potential PET-MAD began 18 scans and 40 guesses with the bonds half made, and refined the lowest, which it also tried at 24 other places. Another learned potential climbed from 32 copies of the lowest tops. DFT tried 4 of the lowest paths, and a lower one may exist. Moves between sites and conformers are taken to be faster than the step. One calculator jumped between all these structures, which is the likely cause of any warning on its trajectory's energy.", "known_errors": ["Against 15 barriers of small molecules on Ru, Rh, Ir and NiAl, derived from measurements (three are those of functionals that match molecular beams, one of them RPBE), the mean absolute error was 0.41 eV (46% of the mean size) in rev-vdW-DF2, 0.50 (55%) in r²SCAN+rVV10, 0.35 (39%) in optB88-vdW and 0.16 (18%) in RPBE. On average rev-vdW-DF2 put the 7 from the gas 0.56 eV (77%) too low, the 5 splittings on the surface 0.29 eV (31%) too low and the 3 recombinations 0.28 eV (22%) too high. In rev-vdW-DF2, 29 differences between them of over 0.2 eV (0.87 on average) were 58% off, and 86% had the right sign. So rev-vdW-DF2 missed our pass mark (0.2 eV and 25%, with differences under 50% off and 85% right in sign). RPBE met it. Trends between faces are barely tested. No measured case had a halogen, a precursor or a large ligand, or was on Mo or a silicide.", "A random 162 steps were searched again on PET-MAD alone, about three times as hard and from another seed. In rev-vdW-DF2 its top was over 0.1 eV lower (about 14% of a typical barrier) in 24, and that much higher in 11. Only 10 of the lower ones were converged saddles that lead to the products, and those were at most 0.5 eV lower.", "As a test of the program alone, VASP made r²SCAN+rVV10 single points on the same structures for 1099 steps of smaller fragments without spin. Its barriers differed from our DFT code's by a mean 0.004 eV (0.6% of their mean size), and by at most 0.03."], "outcome": "The top is a saddle that was converged on DFT's forces, with a negative curvature along its mode. DFT relaxations from its two sides gave the structures before and after it. Those could stop at 0.05 eV/Å, so either may be a shelf and no true minimum.", "top_above_the_reactants_eV": {"rev-vdW-DF2": 0.82, "r²SCAN+rVV10": 0.94, "optB88-vdW": 0.82, "RPBE": 0.41, "range": "0.53 eV, 71% of their mean size (0.12 eV without RPBE)"}, "reaction_energy_eV": {"rev-vdW-DF2": 0.04, "r²SCAN+rVV10": 0.05, "optB88-vdW": 0.09, "RPBE": -0.32, "range": "0.41 eV, 328% of their mean size (0.05 eV without RPBE)", "signs": "differ, but only by RPBE's"}, "rates": {"about": "By transition-state theory, at kT/h over the highest in free energy of the top and the two sides, with no tunnelling, diffusion or count of equivalent paths. Where two fragments meet, a constant is per site, and is to be multiplied by both coverages. The adsorbate's atoms vibrate harmonically on a rigid slab, with imaginary modes and those under 50 cm⁻¹ raised to that, which understates the entropy of what is loosely bound.", "°C": [200, 300, 400], "forward": {"rev-vdW-DF2_zero_point_change_to_the_top_eV": -0.07, "rev-vdW-DF2_prefactor_over_the_top_at_300_°C_per_s": "3.9e+13", "log10_rate_constant_per_s": {"rev-vdW-DF2": [5.5, 7.0, 8.0], "r²SCAN+rVV10": [4.2, 5.9, 7.1], "optB88-vdW": [5.5, 7.0, 8.0], "RPBE": [9.9, 10.6, 11.1], "range": [5.7, 4.7, 4.0], "range_without_RPBE": [1.3, 1.1, 0.9]}}, "backward": {"rev-vdW-DF2_zero_point_change_to_the_top_eV": 0.0, "rev-vdW-DF2_prefactor_over_the_top_at_300_°C_per_s": "4.4e+12", "log10_rate_constant_per_s": {"rev-vdW-DF2": [4.3, 5.8, 6.8], "r²SCAN+rVV10": [3.0, 4.7, 5.9], "optB88-vdW": [4.8, 6.2, 7.2], "RPBE": [4.8, 6.2, 7.2], "range": [1.8, 1.5, 1.3], "range_without_RPBE": [1.8, 1.5, 1.3]}}}, "in_rev-vdW-DF2": {"apart": {"hfac*": "O to 2 Rh (×2); C to 1 Rh (×3)", "CHC(CF3)O*": "C to 2 Rh; C to 1 Rh; O to 1 Rh", "CF3CO*": "O to 1 Rh; C to 2 Rh"}, "along_the_path": {"before": {"eV_against_the_top_on_the_structures_mesh": -0.53, "parting_C2–C3_Å": 1.47, "bonded": "O to 1 Rh (×2); C to 1 Rh (×3)"}, "top": {"eV_against_the_top_on_the_structures_mesh": 0.0, "parting_C2–C3_Å": 1.9, "bonded": "O to 1 Rh (×2); C to 1 Rh (×2); C to 2 Rh"}, "after": {"eV_against_the_top_on_the_structures_mesh": -0.58, "parting_C2–C3_Å": 2.97, "bonded": "O to 1 Rh (×2); C to 1 Rh (×2); C to 3 Rh"}}, "at_the_top": {"bonds_to_the_slab_Å": {"O1–Rh(s)": [2.1], "C2–Rh(s)": [2.0], "C3–Rh(s)": [2.1, 2.3], "C5–Rh(s)": [2.37], "O6–Rh(s)": [2.03]}, "own_bonds_Å": {"O1–C2": 1.27, "C2–C3": 1.9, "C3–C5": 1.44, "C5–O6": 1.31, "C5–C7": 1.54, "C7–F8": 1.36, "C7–F9": 1.35, "C7–F10": 1.35, "C2–C11": 1.55, "C11–F12": 1.35, "C11–F13": 1.35, "C11–F14": 1.34}, "bader_charge_e": -0.95, "bader_charges_e": {"O1": -1.02, "C2": 0.73, "C3": -0.23, "C5": 0.69, "O6": -1.01, "C7": 1.76, "F8": -0.64, "F9": -0.61, "F10": -0.64, "C11": 1.79, "F12": -0.61, "F13": -0.62, "F14": -0.63}, "work_function_eV": {"clean": 5.14, "with_it": 5.57}, "d_band_centre_of_the_bonded_atoms_when_clean_eV": -1.67, "largest_move_of_a_slab_atom_Å": 0.15, "wavenumbers_cm-1": "390i 32 39 47 49 57 71 96 131 156 175 211 235 271 285 349 385 441 448 468 490 515 549 566 586 628 669 703 775 856 882 1024 1069 1094 1097 1127 1146 1153 1272 1300 1348 2964", "structure_Å": "O1 0.00 0.00 2.03; C2 -0.06 1.26 1.91; C3 -1.76 1.90 1.34; H4 -2.36 1.01 1.60; C5 -2.27 3.17 1.76; O6 -1.55 4.26 1.84; C7 -3.58 3.25 2.57; F8 -4.35 2.15 2.39; F9 -3.30 3.34 3.89; F10 -4.31 4.33 2.24; C11 0.48 2.05 3.13; F12 -0.47 2.20 4.08; F13 1.52 1.39 3.68; F14 0.92 3.28 2.78; Rh(s) 0.34 -0.69 0.07; Rh(s) -0.12 1.95 0.04; Rh(s) -2.58 2.88 -0.57; Rh(s) -0.70 4.69 0.04"}}, "notes": ["Whatever has over nine atoms other than H is in a wider cell than the rest. Each energy is taken against its own cell's clean slab."], "run_times": ["a search for a fragment's poses with the learned potential PET-MAD (134 atoms): 1,360 s on 16 vCPUs (AMD EPYC).", "a search for a step's saddles with the learned potential PET-MAD (134 atoms): 2,070 s on 16 vCPUs (AMD EPYC).", "rev-vdW-DF2 search for a saddle and its ends in our DFT code, with the learned potential PET-MAD choosing the steps, 2 runs (134 atoms): 1,635 to 3,679 s each on 16 vCPUs (AMD EPYC, Intel Xeon).", "rev-vdW-DF2 relaxation of a slab in our DFT code (120 atoms): 124 s on 16 vCPUs (AMD EPYC).", "rev-vdW-DF2 single point on a slab in our DFT code, with a search for lower electronic states, 3 runs (120 to 134 atoms): 92 to 1,391 s each on 16 vCPUs (AMD EPYC, Intel Xeon).", "r²SCAN+rVV10 single point on a slab in our DFT code, with a search for lower electronic states, 2 runs (120 to 134 atoms): 231 to 915 s each on 16 vCPUs (AMD EPYC, Intel Xeon).", "optB88-vdW single point on a slab in our DFT code, with a search for lower electronic states, 2 runs (120 to 134 atoms): 147 to 150 s each on 16 vCPUs (AMD EPYC).", "RPBE single point on a slab in our DFT code, with a search for lower electronic states, 2 runs (120 to 134 atoms): 76 to 107 s each on 16 vCPUs (AMD EPYC).", "searches for saddles and their ends with a learned potential, and not DFT (134 atoms): 25 s on one shared H100.", "rev-vdW-DF2 force constants of an adsorbate by finite differences in our DFT code, 3 runs (134 atoms): 1,483 to 3,153 s each on 16 vCPUs (AMD EPYC, Intel Xeon)."]}